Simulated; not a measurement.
{"formula": "LiInTe2", "space_group": "I-42d", "property": "cell", "units": {"volume": "Å³ per atom", "a": "Å", "c": "Å"}, "notes": ["A calculated cell leaves out zero-point and thermal expansion, unless its method names them.", "The starting structure is a calculated one from the Materials Project, with 8 atoms in the primitive cell.", "A method without structure_from relaxed the crystal itself. Its time sums all of its runs on this crystal, with any search of magnetic orders. A method with structure_from starts from that ground state, whose runs its time leaves out, and so does one with relaxed_again_from, which then relaxes the crystal by its own method. Runs on elements and free atoms, which many crystals share, are mostly left out too. Machines differ, so like runs' times can differ severalfold. K-points are counted before symmetry."], "calculated": {"the local density approximation": [{"method": "LDA", "program": "our DFT code", "values": {"volume": 31.07, "a": 6.323, "c": 12.436}, "vCPU_hours": 0.039, "longest_run": "Our DFT code, LDA single point with band energies (8 atoms, 36 k-points, bands at 39 k-points): 10 s on 4 vCPUs (AMD EPYC)"}], "GGAs": [{"method": "AM05", "program": "VASP 6.6.1", "values": {"volume": 33.55, "a": 6.517, "c": 12.64}}, {"method": "BLYP", "program": "our DFT code", "values": {"volume": 36.24, "a": 6.654, "c": 13.094}, "vCPU_hours": 0.056, "longest_run": "Our DFT code, BLYP relaxation (8 atoms, 147 k-points, 2 steps): 10 s on 4 vCPUs (AMD EPYC)"}, {"method": "PBE", "program": "VASP 6.6.1", "values": {"volume": 34.39, "a": 6.552, "c": 12.821}}, {"method": "PBE", "program": "our DFT code", "values": {"volume": 34.08, "a": 6.525, "c": 12.806}, "vCPU_hours": 0.039, "longest_run": "Our DFT code, PBE single point with band energies (8 atoms, 32 k-points, bands at 39 k-points): 10 s on 4 vCPUs (AMD EPYC)"}, {"method": "PBEsol", "program": "our DFT code", "values": {"volume": 32.4, "a": 6.419, "c": 12.582}, "vCPU_hours": 0.043, "longest_run": "Our DFT code, PBEsol single point with band energies (8 atoms, 32 k-points, bands at 39 k-points): 13 s on 4 vCPUs (AMD EPYC)"}, {"method": "PBEsol", "program": "VASP 6.6.1", "values": {"volume": 32.8, "a": 6.456, "c": 12.591}}, {"method": "revPBE", "program": "our DFT code", "values": {"volume": 35.43, "a": 6.622, "c": 12.926}, "vCPU_hours": 0.054, "longest_run": "Our DFT code, revPBE single point with band energies (8 atoms, 32 k-points, bands at 39 k-points): 15 s on 4 vCPUs (AMD EPYC)"}, {"method": "RPBE", "program": "our DFT code", "values": {"volume": 35.76, "a": 6.642, "c": 12.97}, "vCPU_hours": 0.058, "longest_run": "Our DFT code, RPBE single point with band energies (8 atoms, 32 k-points, bands at 39 k-points): 14 s on 4 vCPUs (AMD EPYC)"}], "GGAs with dispersion forces": [{"method": "BEEF-vdW", "program": "VASP 6.6.1", "values": {"volume": 34.91, "a": 6.572, "c": 12.933}}, {"method": "optB86b-vdW", "program": "VASP 6.6.1", "values": {"volume": 33.37, "a": 6.484, "c": 12.7}}, {"method": "optB88-vdW", "program": "VASP 6.6.1", "values": {"volume": 33.77, "a": 6.501, "c": 12.785}}, {"method": "PBE+D3", "program": "our DFT code", "values": {"volume": 31.98, "a": 6.364, "c": 12.636}, "vCPU_hours": 0.042, "longest_run": "Our DFT code, PBE+D3 single point with band energies (8 atoms, 36 k-points, bands at 39 k-points): 13 s on 4 vCPUs (AMD EPYC)"}, {"method": "rev-vdW-DF2", "program": "VASP 6.6.1", "values": {"volume": 33.47, "a": 6.488, "c": 12.723}}, {"method": "revPBE+D3", "program": "our DFT code", "values": {"volume": 31.34, "a": 6.317, "c": 12.567}, "vCPU_hours": 0.041, "longest_run": "Our DFT code, revPBE+D3 single point with band energies (8 atoms, 36 k-points, bands at 39 k-points): 13 s on 4 vCPUs (AMD EPYC)"}, {"method": "rVV10", "program": "VASP 6.6.1", "values": {"volume": 34.18, "a": 6.514, "c": 12.887}}, {"method": "vdW-DF-cx", "program": "VASP 6.6.1", "values": {"volume": 33.2, "a": 6.486, "c": 12.628}}, {"method": "vdW-DF2", "program": "VASP 6.6.1", "values": {"volume": 36.21, "a": 6.63, "c": 13.18}}, {"method": "vdW-DF3-opt2", "program": "VASP 6.6.1", "values": {"volume": 33.19, "a": 6.467, "c": 12.698}}], "meta-GGAs": [{"method": "LAK", "program": "VASP 6.6.1", "values": {"volume": 35.07, "a": 6.587, "c": 12.932}}, {"method": "MS2", "program": "VASP 6.6.1", "values": {"volume": 33.14, "a": 6.473, "c": 12.655}}, {"method": "r²SCAN", "program": "our DFT code", "values": {"volume": 33.4, "a": 6.496, "c": 12.663}, "vCPU_hours": 0.071, "longest_run": "Our DFT code, r²SCAN single point with band energies (8 atoms, 32 k-points, bands at 39 k-points): 16 s on 4 vCPUs (Intel Xeon Platinum 8488C)"}, {"method": "r²SCAN", "program": "VASP 6.6.1", "values": {"volume": 33.79, "a": 6.532, "c": 12.671}}, {"method": "r²SCAN", "program": "ABINIT 10.8.3", "values": {"volume": 33.72, "a": 6.524, "c": 12.674}}, {"method": "r²SCAN+D3", "program": "our DFT code", "values": {"volume": 32.56, "a": 6.431, "c": 12.597}, "vCPU_hours": 0.056, "longest_run": "Our DFT code, r²SCAN+D3 single point with band energies (8 atoms, 32 k-points, bands at 39 k-points): 16 s on 4 vCPUs (AMD EPYC)"}, {"method": "r²SCAN+D4", "program": "our DFT code", "values": {"volume": 32.87, "a": 6.457, "c": 12.615}, "vCPU_hours": 0.053, "longest_run": "Our DFT code, r²SCAN+D4 single point with band energies (8 atoms, 32 k-points, bands at 39 k-points): 17 s on 4 vCPUs (AMD EPYC)"}, {"method": "r²SCAN+rVV10", "program": "our DFT code", "values": {"volume": 32.66, "a": 6.441, "c": 12.598}, "vCPU_hours": 0.067, "longest_run": "Our DFT code, r²SCAN+rVV10 relaxation (8 atoms, 32 k-points, 6 steps): 15 s on 4 vCPUs (Intel Xeon 6975P-C)"}, {"method": "SCAN", "program": "VASP 6.6.1", "values": {"volume": 33.19, "a": 6.477, "c": 12.656}}], "hybrid functionals": [{"method": "B3LYP", "program": "our DFT code", "values": {"volume": 34.81, "a": 6.574, "c": 12.89}, "vCPU_hours": 0.56, "longest_run": "Our DFT code, B3LYP relaxation (8 atoms, 16 k-points, 6 steps): 53 s on 16 vCPUs (Intel Xeon)"}, {"method": "HSE06", "program": "our DFT code", "values": {"volume": 33.14, "a": 6.469, "c": 12.667}, "vCPU_hours": 0.42, "longest_run": "Our DFT code, HSE06 single point with band energies (8 atoms, 32 k-points, bands at 1 k-point): 32 s on 16 vCPUs (Intel Xeon)"}, {"method": "HSE06+D3", "program": "our DFT code", "values": {"volume": 30.8, "a": 6.288, "c": 12.463}, "vCPU_hours": 0.46, "longest_run": "Our DFT code, HSE06 single point with band energies (8 atoms, 75 k-points, bands at 3 k-points): 36 s on 16 vCPUs (Intel Xeon)"}, {"method": "HSEsol", "program": "our DFT code", "values": {"volume": 32.13, "a": 6.407, "c": 12.522}, "vCPU_hours": 1.1, "longest_run": "Our DFT code, HSEsol relaxation (8 atoms, 16 k-points, 5 steps): 2.4 min on 16 vCPUs (AMD EPYC)"}, {"method": "PBE0", "program": "our DFT code", "values": {"volume": 33.1, "a": 6.473, "c": 12.639}, "vCPU_hours": 0.45, "longest_run": "Our DFT code, PBE0 relaxation (8 atoms, 16 k-points, 4 steps): 43 s on 16 vCPUs (Intel Xeon)"}, {"method": "r²SCAN0", "program": "our DFT code", "values": {"volume": 32.89, "a": 6.472, "c": 12.564}, "vCPU_hours": 0.61, "longest_run": "Our DFT code, r²SCAN0 relaxation (8 atoms, 16 k-points, 4 steps): 53 s on 16 vCPUs (AMD EPYC)"}, {"method": "r²SCANh", "program": "our DFT code", "values": {"volume": 33.1, "a": 6.471, "c": 12.647}, "vCPU_hours": 0.35, "longest_run": "Our DFT code, r²SCANh relaxation (8 atoms, 16 k-points, 4 steps): 26 s on 16 vCPUs (AMD EPYC)"}]}, "without_a_value": [{"methods": ["HSE06 in VASP"], "why": "It gave no result. The electrons did not reach self-consistency."}, {"methods": ["revTPSS in VASP"], "why": "Our set-up doesn't run it."}, {"methods": ["r²SCAN-L in VASP"], "why": "Our set-up doesn't run it."}, {"methods": ["OFR2 in VASP"], "why": "Our set-up doesn't run it."}]}